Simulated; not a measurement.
{"fragment": "CCHCHCHCHC", "formula": "C6H4", "face": "C54-TiSi₂(111)", "about": "Part of a network of reactions for the thermal atomic layer deposition of TiSi2 on itself. The slab was cut from the crystal at rev-vdW-DF2's lattice (a = 4.805, b = 8.267, c = 8.541 Å), and is 6.9 Å thick, with its lowest 42% of atoms held and Si outermost. In rev-vdW-DF2 it had the lowest surface energy of 26 endings of 9 low-index faces that aren't polar, each in its smallest cell, at chemical potentials midway between those of the film's equilibria with its two neighbouring solids. In rev-vdW-DF2's tests of this slab with Cl, CO and an adatom, a finer k-mesh than the energies' moved an energy of adsorption by up to 0.01 eV (1.1%), a wider cell (where the site was the same) by 0.006 eV (0.5%), and more held layers by 0.04 eV (3.5%), where the percentages are of those energies' mean size. The film is taken to be this form of the crystal, though it may grow in another, or be amorphous.", "method": "Plane-wave PAW DFT. rev-vdW-DF2 made the structures and vibrations, from starts that learned potentials proposed, and r²SCAN+rVV10, optB88-vdW and RPBE are single points on those structures. optB88-vdW is close kin to rev-vdW-DF2, so their agreement shows little, and RPBE has no dispersion, so it binds large fragments too weakly. A star marks what is adsorbed. Each fragment is alone in its cell on a clean face, where a film that grows is crowded and rough. Energies are electronic, with no zero-point energy unless they say so. The slab is Ti24Si48, with its lowest 30 atoms held, in a cell of 1.36 nm² by 22.5 Å, with a dipole correction. Its k-mesh is 2×2 shifted for structures and 3×3 for energies, which are extrapolated from a Gaussian smearing of 0.2 eV. Each energy had a search for lower electronic states. rev-vdW-DF2's also tested for a magnet, and the other methods have spin only where it found one. Free molecules and solids were relaxed in rev-vdW-DF2 too, in cells and meshes of their own, and each method has one cutoff for them and the slab. Atoms count as bonded within 1.22 times the sum of their covalent radii plus 0.1 Å, and hollows of different stacking aren't told apart. Wavenumbers are with the slab held still, so by the reduced mass the stretch of a bond to one of its atoms is too low, by up to about half where that atom is much the lighter.", "search": "The learned potential PET-MAD relaxed 112 starts, which were made by docking it at random sites. It then tried 96 changes to the lowest. Another learned potential relaxed 144 more starts. DFT relaxed 5 of the proposed structures.", "known_errors": ["Against 9 binding energies of H, O and small molecules on Ru, Rh and Ir, derived from measurements, the mean absolute error was 0.33 eV (29% of the mean size) in rev-vdW-DF2, 0.49 (43%) in r²SCAN+rVV10, 0.33 (29%) in optB88-vdW and 0.29 (25%) in RPBE. In rev-vdW-DF2, all of them were too strong. RPBE's error is mostly that of NH₃ and two alkanes, which it binds too weakly or not at all. In rev-vdW-DF2, 7 differences between them of over 0.2 eV (0.61 on average) were 25% off, and 100% had the right sign. So rev-vdW-DF2 missed our pass mark (0.2 eV and 25%, with differences under 50% off and 85% right in sign). Trends between faces are barely tested. No measured case had a halogen, a precursor or a large ligand, or was on Mo or a compound.", "A random 75 early fragments were searched again, about three times as hard and from another seed. In rev-vdW-DF2 that found a state over 0.1 eV lower (3% of a mean formation energy) in 6 of them, by at most 0.8 eV. The larger ones among them had had about 50 to 65 starts on PET-MAD, where later ones have 112."], "first_starts_that_became_something_else_on_PET-MAD": {"CHCCHCHCHC*": 4, "cyclo[CCH(C)CHCHCH]*": 2, "cyclo[CCH(CHCHC)CH]*": 1, "cyclo[CCCHCHCHCH]*": 1}, "formation_energy_eV": {"reaction": "6 CH4(g) → CCHCHCHCHC* + 10 H2(g)", "rev-vdW-DF2": 7.22, "r²SCAN+rVV10": 8.24, "optB88-vdW": 7.17, "RPBE": 9.13, "range": "1.96 eV, 25% of their mean size (1.07 eV without RPBE)", "signs": "agree"}, "in_rev-vdW-DF2": {"bonded": "C to 2 Si and 1 Ti; C to 1 Si; C to 2 Si and 2 Ti", "bonds_to_the_slab_Å": {"C1–Si(s)": [1.85, 1.89], "C1–Ti(s)": [2.27], "C8–Si(s)": [2.05], "C10–Si(s)": [1.86, 1.95], "C10–Ti(s)": [2.17, 2.24]}, "own_bonds_Å": {"C1–C2": 1.41, "C2–C4": 1.43, "C4–C6": 1.37, "C6–C8": 1.44, "C8–C10": 1.49}, "bader_charge_e": -3.52, "bader_charges_e": {"C1": -1.54, "C2": -0.07, "C4": -0.02, "C6": -0.01, "C8": -0.34, "C10": -1.65}, "work_function_eV": {"clean": 4.68, "with_it": 4.37}, "d_band_centre_of_the_bonded_atoms_when_clean_eV": 1.08, "largest_move_of_a_slab_atom_Å": 0.73, "wavenumbers_cm-1": "102 144 235 277 321 337 381 452 508 556 651 712 735 846 865 893 925 933 1007 1114 1180 1241 1289 1376 1426 1528 2980 2999 3048 3075", "poses_and_their_eV_above_it_on_the_structures_mesh": [["C to 2 Si and 1 Ti; C to 1 Si; C to 2 Si and 2 Ti", 0.0], ["C to 2 Si and 1 Ti (×2); C to 1 Ti", 0.35], ["C to 2 Si and 1 Ti; C to 1 Ti; C to 2 Si and 2 Ti", 0.48], ["C to 2 Si and 2 Ti (×2); C to 1 Si", 0.59], ["C to 2 Si and 1 Ti; C to 1 Ti; C to 1 Si (×2); C to 1 Si and 2 Ti", 0.67]], "structure_Å": "C1 0.00 0.00 0.73; C2 -0.49 -0.93 1.66; H3 -1.58 -1.00 1.79; C4 0.29 -1.61 2.64; H5 -0.25 -2.06 3.48; C6 1.67 -1.63 2.67; H7 2.17 -1.95 3.59; C8 2.51 -1.27 1.56; H9 3.59 -1.20 1.77; C10 2.18 -1.60 0.15; Ti(s) 0.18 -1.61 -0.86; Si(s) -0.97 0.73 -0.66; Si(s) 1.84 0.30 0.44; Ti(s) 3.08 -0.94 -1.71; Si(s) 2.12 -3.27 -0.67"}, "run_times": ["a search for a fragment's poses with the learned potential PET-MAD (82 atoms): 653 s on 16 vCPUs (AMD EPYC).", "relaxations with a learned potential, and not DFT (82 atoms): 29 s on one shared H100.", "rev-vdW-DF2 relaxation of a slab, 6 runs (72 to 82 atoms): 25 to 104 s each on 16 vCPUs (AMD EPYC).", "rev-vdW-DF2 single point on a slab, with a search for lower electronic states, 3 runs (72 to 82 atoms): 15 to 284 s each on 16 vCPUs (AMD EPYC).", "r²SCAN+rVV10 single point on a slab, with a search for lower electronic states, 2 runs (72 to 82 atoms): 68 to 131 s each on 16 vCPUs (AMD EPYC).", "optB88-vdW single point on a slab, with a search for lower electronic states, 2 runs (72 to 82 atoms): 23 to 61 s each on 16 vCPUs (AMD EPYC).", "RPBE single point on a slab, with a search for lower electronic states, 2 runs (72 to 82 atoms): 23 to 31 s each on 16 vCPUs (AMD EPYC).", "rev-vdW-DF2 force constants of an adsorbate by finite differences in the DFT code, 2 runs (82 atoms): 311 to 371 s each on 16 vCPUs (AMD EPYC)."]}